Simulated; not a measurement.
{"property": "hyperfine couplings of a paramagnetic defect, as ESR and ENDOR would see them", "host": "4H-SiC", "formula": "SiC", "defect": "Hg on a site of Si", "symbol": "Hg_Si", "charge": 1, "spin_S": "3/2", "lies_on": "the hexagonal site of Si", "method": "Every coupling is calculated by DFT, and not measured, in the plane-wave PAW program VASP 6.6.1 (a patched build), with the tensors as in Szász, Hornos, Marsman and Gali (Phys. Rev. B 88, 075202). Each is under its method's name: the screened hybrid HSE06; DD-PBE0, an unscreened hybrid with a share of 1/ε∞ = 0.151 of exact exchange (with ε∞ from r²SCAN in our DFT code); the meta-GGA r²SCAN; or the GGA PBEsol. With less exact exchange a trapped carrier tends to spread further. The cell has 160 sites, on r²SCAN's lattice from our DFT code, with the Γ point alone, a cutoff of 400 eV and the PAW files C, Hg and Si_GW. The starting structure and the spin came from an earlier search over sites, shapes and spins, in r²SCAN and HSE06 in our DFT code. HSE06 relaxed it at that spin, aiming at forces under 0.05 eV/Å. Each method was then made self-consistent at that one structure and spin, from HSE06's orbitals. To show the one k-point's error, which is probably smaller in the hybrids, PBEsol was also run on a 2×2×2 Monkhorst–Pack mesh. The contact term includes VASP's perturbative term for the core's polarisation at C, which VASP finds with a GGA's potential in every method. It leaves out the frozen core's polarisation at Hg and Si. The calculation is scalar-relativistic, with no spin–orbit coupling, and so has no g shift and no orbital term. It has no vibrations either. Nuclear spins, moments and abundances are from EasySpin's table, after Stone (IAEA INDC(NDS)-0658 and 0650).", "lab_check": "For nuclei other than transition-metal guests' own, the method passed its check against 73 measured couplings of 45 centres: HSE06's median error in a coupling's size was 7%, with 65 within 30%. DD-PBE0's was 7%, r²SCAN's 10% and PBEsol's 19%. HSE06's median error in 16 measured quadrupole couplings' sizes was 8%, and 58 of 71 centres had the point group of their source's model. Signs weren't checked, and many of the measured values were read from abstracts or from others' tables. Another 8 measured centres have no finished calculation.", "known_error": "In tests in HSE06 on a few centres, the largest coupling of the atom with the most spin changed by up to 7% in a cell twice as large (5 centres, in SiC, AlN, Si₃N₄ and HfO₂), by up to 3% with a higher cutoff and finer grids (9 centres), and by under 1% when relaxed further (10). In the first two of those tests, weaker couplings changed by up to 11% and 6%. All of those were at the Γ point. For five more centres in smaller cells of InGaZnO₄, In₂O₃ and ZnO, three of them at a mean-value point, the higher cutoff and finer grids changed none by over 4%. In narrower gaps the spin reaches further, and the errors are larger: for Se⁺ in Si, in PBEsol, 512 sites on a mesh changed the nearest Si's coupling by about 20%, and a weaker one by over a factor of two. Each PAW file was tested on a few small radicals or free ions, against all-electron X2C in PySCF in the same functional, with the coupling's operator by our own code. Each isotope below has VASP's error in a for the worst test with s-like spin, and for the worst with pure p or d spin, whose a comes from polarisation alone, where there was such a test. Those errors are percentages of the all-electron HSE06 value, and a positive one lies on the side away from zero. With p or d spin, much of r²SCAN's and PBEsol's difference from HSE06 in a is this error in the core's treatment, so b and the atoms' spins compare the functionals more fairly. The field gradients weren't tested in that way. Quadrupole couplings of B, Zn, Ga, Ge and In may be somewhat off. Searching 47 defects again, with three times the random moves, found a state that was over 0.1 eV lower at 5 of their 154 stable charges (3%), all in oxides.", "definitions": "Couplings are for H = S·A·I, with the state's whole spin S, and include the sign of the isotope's magnetic moment. The isotropic part a is the contact term. The axial part b is half of the dipolar principal value of largest size, so an axial tensor has a + 2b along its axis and a − b across it. At g = 2, 28.0 MHz splits a line by 1 mT. Vzz is the electric field gradient's principal value of largest size, and η is |Vxx − Vyy|/|Vzz|. In the methods other than HSE06, b and Vzz are from the principal values whose axes lie nearest to HSE06's. An atom's spin is the net spin, in electrons, of all the space that is nearer to it than to any other atom, so a vacancy's is shared among its neighbours. The parts by angular momentum are those within its PAW sphere, which misses much of a diffuse orbital and can take in some of a neighbour's. Places are in Å from the defect's middle. They and the axes are in the Cartesian frame of the primitive cell below. A small v is a vacancy.", "notes": ["Another state, with Sz = 1/2, was relaxed too, and in HSE06 lies 0.18 eV above this one. That one has opposed spins, and so is a mixture of spin states, whose own energies usually lie further apart.", "The a of Hg is rough here, as it leaves out the core's polarisation. VASP's term for that is 15% of it in PBEsol."], "structure_in_HSE06": {"in_words": "One Hg lies on a 4-fold site of Si, with 4 C at 2.18 to 2.19 Å.", "atoms_as_element_x_y_z_spin": ["Hg 0.00 0.00 0.00 0.30", "C 0.00 -2.05 -0.72 0.44", "C -1.78 1.03 -0.72 0.44", "C 1.79 1.03 -0.72 0.44", "C 0.00 0.00 2.19 0.44"]}, "spin_on_all_atoms_by_element": {"HSE06": {"C": 2.54, "Hg": 0.3, "Si": 0.16}, "DD-PBE0": {"C": 2.51, "Hg": 0.3, "Si": 0.19}, "r²SCAN": {"C": 2.57, "Hg": 0.29, "Si": 0.14}, "PBEsol": {"C": 2.45, "Hg": 0.28, "Si": 0.26}, "PBEsol on the mesh": {"C": 2.42, "Hg": 0.3, "Si": 0.28}}, "isotopes": {"¹⁹⁹Hg": {"I": "1/2", "γ/2π_MHz/T": 7.712, "natural_abundance_percent": 16.87, "tests_on_radicals": {"with s-like spin": {"all_electron_a_in_HSE06_MHz": 6331, "VASP's_error_percent": {"HSE06": 7, "r²SCAN": 8, "PBEsol": 13}}, "VASP's_error_in_b_in_HSE06_percent": 9}}, "¹³C": {"I": "1/2", "γ/2π_MHz/T": 10.708, "natural_abundance_percent": 1.07, "tests_on_radicals": {"with s-like spin": {"all_electron_a_in_HSE06_MHz": 288, "VASP's_error_percent": {"HSE06": 1, "r²SCAN": 9, "PBEsol": 5}}, "with pure p spin": {"all_electron_a_in_HSE06_MHz": 83.2, "VASP's_error_percent": {"HSE06": 5, "r²SCAN": 40, "PBEsol": 19}}, "VASP's_error_in_b_in_HSE06_percent": 3}}, "²⁹Si": {"I": "1/2", "γ/2π_MHz/T": -8.465, "natural_abundance_percent": 4.6832, "tests_on_radicals": {"with s-like spin": {"all_electron_a_in_HSE06_MHz": -416, "VASP's_error_percent": {"HSE06": 1, "r²SCAN": -5, "PBEsol": 2}}, "with pure p spin": {"all_electron_a_in_HSE06_MHz": -145, "VASP's_error_percent": {"HSE06": 3, "r²SCAN": -15, "PBEsol": 8}}, "VASP's_error_in_b_in_HSE06_percent": -1}}}, "about_the_shells": "No symmetry was imposed on the runs. The approximate point group has those of the crystal's operations that keep the nearby atoms within 0.07 Å (0.2 Å in a flexible network, if its bonds match), and the main spins and their couplings within 15%, in HSE06 or on a mesh if one was run. Spins and tensors are averaged over it, since the supercell and its k-point often have less symmetry than the defect. Where they split like nuclei by more than that, the group found is too low. A shell is the nuclei of one element that lie about as far from the defect's middle and whose principal values match within about 5% of the largest, by symmetry or by chance. Its values are their mean, and its place, neighbours and axis are those of one of them. Only the defect's own atoms, those with the most spin and the most strongly coupled are given, and none that lies nearly as close to the defect's image in the next cell. The values are for one frozen structure, whose spin can be gathered on fewer atoms than ESR finds. A real centre that hops or tunnels between like distortions shows their average, and one on another of the host's sites may differ.", "approximate_point_group": "C3v", "shells": [{"nucleus": "¹⁹⁹Hg", "count": 1, "role": "the defect's own", "place_Å": "0.00 0.00 0.00", "from_the_nearest_atom_with_the_most_spin_Å": 2.18, "neighbours": "4 C at 2.18 to 2.19 Å", "spin_on_each_atom": {"HSE06": 0.3, "DD-PBE0": 0.3, "r²SCAN": 0.287, "PBEsol": 0.285, "PBEsol on the mesh": 0.303}, "spin_in_its_sphere_in_HSE06": {"s": -0.038, "p": 0.238, "d": 0.112}, "isotropic_a_MHz": {"HSE06": -1130, "DD-PBE0": -893, "r²SCAN": -1047, "PBEsol": -374, "PBEsol on the mesh": -395}, "axial_b_MHz": {"PBEsol": -2.5, "PBEsol on the mesh": 0.33}, "principal_values_in_HSE06_MHz": [-1131, -1131, -1128]}, {"nucleus": "¹³C", "count": 4, "role": "the one with the most spin in HSE06", "place_Å": "0.00 0.00 2.19", "neighbours": "3 Si at 1.86 Å and 1 Hg at 2.19 Å", "spin_on_each_atom": {"HSE06": 0.44, "DD-PBE0": 0.414, "r²SCAN": 0.42, "PBEsol": 0.344, "PBEsol on the mesh": 0.36}, "spin_in_its_sphere_in_HSE06": {"s": 0.012, "p": 0.238}, "isotropic_a_MHz": {"HSE06": 10.0, "DD-PBE0": 8.77, "r²SCAN": 20.4, "PBEsol": 7.27, "PBEsol on the mesh": 8.01}, "core's_part_of_a_in_HSE06_MHz": -16.6, "axial_b_MHz": {"HSE06": 12.6, "DD-PBE0": 11.7, "r²SCAN": 12.3, "PBEsol": 8.94, "PBEsol on the mesh": 9.61}, "principal_values_in_HSE06_MHz": [35.2, -2.67, -2.41], "axis_of_b_in_HSE06": "0.00 0.00 1.00"}, {"nucleus": "¹³C", "count": 6, "place_Å": "-3.10 3.57 -0.63", "from_the_nearest_atom_with_the_most_spin_Å": 2.87, "neighbours": "4 Si at 1.88 to 1.89 Å", "spin_on_each_atom": {"HSE06": 0.056, "DD-PBE0": 0.058, "r²SCAN": 0.059, "PBEsol": 0.061, "PBEsol on the mesh": 0.056}, "spin_in_its_sphere_in_HSE06": {"s": 0.003, "p": 0.034}, "isotropic_a_MHz": {"HSE06": 3.88, "DD-PBE0": 3.49, "r²SCAN": 5.22, "PBEsol": 2.96, "PBEsol on the mesh": 4.27}, "core's_part_of_a_in_HSE06_MHz": -2.33, "axial_b_MHz": {"HSE06": 2.12, "DD-PBE0": 2.16, "r²SCAN": 2.21, "PBEsol": 2.11, "PBEsol on the mesh": 1.91}, "principal_values_in_HSE06_MHz": [8.12, 1.83, 1.7], "axis_of_b_in_HSE06": "-0.65 0.75 -0.14"}, {"nucleus": "²⁹Si", "count": 6, "place_Å": "3.14 0.00 0.02", "from_the_nearest_atom_with_the_most_spin_Å": 1.86, "neighbours": "4 C at 1.86 to 1.89 Å", "spin_on_each_atom": {"HSE06": 0.009, "DD-PBE0": 0.011, "r²SCAN": 0.008, "PBEsol": 0.016, "PBEsol on the mesh": 0.016}, "spin_in_its_sphere_in_HSE06": {"s": -0.002, "p": -0.004, "d": 0.01}, "isotropic_a_MHz": {"HSE06": 7.46, "DD-PBE0": 6.45, "r²SCAN": 6.51, "PBEsol": 4.08, "PBEsol on the mesh": 3.14}, "axial_b_MHz": {"HSE06": -0.35, "DD-PBE0": -0.38, "r²SCAN": -0.36, "PBEsol": -0.39, "PBEsol on the mesh": -0.37}, "principal_values_in_HSE06_MHz": [7.89, 7.72, 6.76], "axis_of_b_in_HSE06": "0.94 -0.33 0.13"}, {"nucleus": "¹³C", "count": 6, "place_Å": "1.55 0.89 4.45", "from_the_nearest_atom_with_the_most_spin_Å": 2.88, "neighbours": "4 Si at 1.88 to 1.89 Å", "spin_on_each_atom": {"HSE06": 0.042, "DD-PBE0": 0.043, "r²SCAN": 0.044, "PBEsol": 0.045, "PBEsol on the mesh": 0.047}, "spin_in_its_sphere_in_HSE06": {"s": 0.002, "p": 0.024}, "isotropic_a_MHz": {"HSE06": 3.77, "DD-PBE0": 3.39, "r²SCAN": 4.53, "PBEsol": 2.71, "PBEsol on the mesh": 3.07}, "core's_part_of_a_in_HSE06_MHz": -1.63, "axial_b_MHz": {"HSE06": 1.57, "DD-PBE0": 1.6, "r²SCAN": 1.65, "PBEsol": 1.55, "PBEsol on the mesh": 1.64}, "principal_values_in_HSE06_MHz": [6.91, 2.26, 2.15], "axis_of_b_in_HSE06": "0.28 0.16 0.94"}, {"nucleus": "²⁹Si", "count": 3, "place_Å": "1.58 0.91 2.57", "from_the_nearest_atom_with_the_most_spin_Å": 1.86, "neighbours": "4 C at 1.86 to 1.88 Å", "spin_on_each_atom": {"HSE06": 0.009, "DD-PBE0": 0.01, "r²SCAN": 0.007, "PBEsol": 0.013, "PBEsol on the mesh": 0.014}, "spin_in_its_sphere_in_HSE06": {"s": -0.002, "p": -0.004, "d": 0.009}, "isotropic_a_MHz": {"HSE06": 6.53, "DD-PBE0": 5.62, "r²SCAN": 5.71, "PBEsol": 3.38, "PBEsol on the mesh": 3.66}, "axial_b_MHz": {"HSE06": -0.35, "DD-PBE0": -0.37, "r²SCAN": -0.35, "PBEsol": -0.39, "PBEsol on the mesh": -0.45}, "principal_values_in_HSE06_MHz": [6.89, 6.86, 5.83], "axis_of_b_in_HSE06": "0.81 0.47 0.36"}, {"nucleus": "²⁹Si", "count": 3, "place_Å": "0.00 -1.80 -2.57", "from_the_nearest_atom_with_the_most_spin_Å": 1.86, "neighbours": "4 C at 1.86 to 1.88 Å", "spin_on_each_atom": {"HSE06": 0.008, "DD-PBE0": 0.01, "r²SCAN": 0.007, "PBEsol": 0.013, "PBEsol on the mesh": 0.014}, "spin_in_its_sphere_in_HSE06": {"s": -0.002, "p": -0.004, "d": 0.009}, "isotropic_a_MHz": {"HSE06": 6.2, "DD-PBE0": 5.4, "r²SCAN": 5.64, "PBEsol": 3.62, "PBEsol on the mesh": 3.56}, "axial_b_MHz": {"HSE06": -0.24, "DD-PBE0": -0.27, "r²SCAN": -0.24, "PBEsol": -0.28, "PBEsol on the mesh": -0.32}, "principal_values_in_HSE06_MHz": [6.53, 6.35, 5.73], "axis_of_b_in_HSE06": "0.00 0.14 0.99"}, {"nucleus": "²⁹Si", "count": 3, "place_Å": "4.63 2.67 0.01", "from_the_nearest_atom_with_the_most_spin_Å": 3.36, "neighbours": "4 C at 1.88 to 1.89 Å", "spin_on_each_atom": {"HSE06": -0.001, "DD-PBE0": -0.001, "r²SCAN": -0.001, "PBEsol": 0.0, "PBEsol on the mesh": 0.0}, "spin_in_its_sphere_in_HSE06": {"p": -0.001, "d": 0.001}, "isotropic_a_MHz": {"HSE06": 1.27, "DD-PBE0": 1.25, "r²SCAN": 1.57, "PBEsol": 1.39, "PBEsol on the mesh": 1.28}, "axial_b_MHz": {"HSE06": -0.12, "DD-PBE0": -0.11, "r²SCAN": -0.13, "PBEsol": -0.09, "PBEsol on the mesh": -0.1}, "principal_values_in_HSE06_MHz": [1.42, 1.35, 1.02], "axis_of_b_in_HSE06": "0.86 0.50 0.12"}], "zero_field_splitting": {"about": "It's for H = D(Sz² − S(S+1)/3) + E(Sx² − Sy²), and has only the electrons' magnetic dipole interaction, in one spin-polarised determinant. That leaves out spin–orbit coupling, which matters beside heavier atoms, or where two spins share one atom or a diatomic. It isn't corrected for spin contamination, which can change it by tens of per cent. A D or an E under about 150 MHz can be wholly the supercell's, and where E is near D/3, D's sign means little. Unless symmetry makes it zero, a small E beside a large D is rough, and is given only as a bound. It missed its check against 8 measured centres in diamond, SiC and h-BN: HSE06's median error in D's size was 42%, with 6 too large, and PBEsol's was 23%.", "D_MHz": {"HSE06": 82, "DD-PBE0": 86, "r²SCAN": 99, "PBEsol": 105}, "size_of_E_MHz": {"HSE06": 0, "DD-PBE0": 0, "r²SCAN": 0, "PBEsol": 0}}, "agreement_between_methods": {"about": "Each is against HSE06. The overlap is 1 − Σ|s − s′|/Σ(|s| + |s′|) over all atoms, and is 1 where their spins are the same. The counts and the mean are over the shells above that have a principal value of 5 MHz or more in HSE06, and the mean is of the changes' sizes, in the principal value whose axis lies nearest to that of HSE06's largest.", "DD-PBE0": {"overlap_of_the_atoms'_spins": 0.97, "shells_with_the_same_sign_of_a": "7 of 7", "same_strongest_shell": true, "mean_change_in_the_largest_principal_value_percent": 11}, "r²SCAN": {"overlap_of_the_atoms'_spins": 0.96, "shells_with_the_same_sign_of_a": "7 of 7", "same_strongest_shell": true, "mean_change_in_the_largest_principal_value_percent": 14}, "PBEsol": {"overlap_of_the_atoms'_spins": 0.87, "shells_with_the_same_sign_of_a": "7 of 7", "same_strongest_shell": true, "mean_change_in_the_largest_principal_value_percent": 37}}, "host_crystal": {"space_group": "P6_3mc", "primitive_cell_Å": ["3.0779 0.0000 0.0000", "-1.5390 2.6655 0.0000", "0.0000 0.0000 10.0772"], "supercell_matrix": [[0, 4, 0], [2, -1, -1], [-5, -2, 0]], "nearest_image_Å": 12.3}, "run_times": ["a rough start in PBEsol or PBEsol+U, an HSE06 relaxation, and the couplings in HSE06 and then in the three other methods, and in PBEsol on a mesh, in VASP (160 atoms): 3,712 s on 16 vCPUs (Intel Xeon).", "a rough start in PBEsol or PBEsol+U and an HSE06 relaxation of the other state, in VASP (160 atoms): 2,236 s on 16 vCPUs (Intel Xeon)."]}